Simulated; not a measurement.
{"formula": "NiSbP", "space_group": "P2_13", "property": "electric field gradients and quadrupole couplings", "method": {"name": "r²SCAN", "program": "our DFT code", "known_error": "In our tests on 74 crystals, 83 quadrupole couplings of various elements lay typically 10% from the measured ones, and within 25% four times in five, though small ones can be far off."}, "notes": ["The gradients are for atoms at rest. Vzz is the tensor's principal value of largest size. A coupling is the size of eQVzz/h, for the isotope's tabulated quadrupole moment Q (Stone, IAEA, INDC(NDS)-0833, 2021).", "Spin–orbit coupling is left out, which can move the gradients at and beside Sb. In our tests it moved some heavy elements' by next to nothing, and Bi's in Bi₂Se₃ by over half.", "The gradient at Ni is less sure than the known error says. In our repeats of gradients over 0.3 × 10²¹ V/m² that passed our other checks, our DFT code's and VASP's sizes differed by over a quarter at 17 of 48 sites of Ni and 12 of 44 of Ir, against 4% of all others."], "caution": "Some of these results are doubtful; see the notes after them.", "values": {"sites": {"Ni": {"Vzz_1e21_V_per_m2": -2.11, "asymmetry": 0.0, "isotope": "61Ni", "quadrupole_coupling_size_MHz": 8.25, "highest_NQR_line_MHz": 4.12}, "Sb": {"Vzz_1e21_V_per_m2": 9.84, "asymmetry": 0.0, "Vzz_axis": "along ⟨111⟩ (towards a neighbouring P)", "isotope": "121Sb", "quadrupole_coupling_size_MHz": 129, "highest_NQR_line_MHz": 38.8}, "P": {"Vzz_1e21_V_per_m2": 1.98, "asymmetry": 0.0}}}, "structure": {"cell": {"a": 5.858}, "sites": [["Ni", "4a", 0.2715, 0.2715, 0.2715], ["Sb", "4a", 0.626, 0.626, 0.626], ["P", "4a", 0.8754, 0.8754, 0.8754]], "relaxed_in": "r²SCAN", "starting_structure": "a calculated one from the Alexandria database"}, "ground_state": {"method": "r²SCAN", "program": "our DFT code", "energy_above_hull_meV_per_atom": 92, "magnetic_order": "none"}, "notes_on_the_results": {"notes": ["Among the atoms of Sb, Vzz lies along 4 different directions.", "By Löwdin's projections, Sb's p orbital along the axis of Vzz holds 0.90 electrons, and the two across it 1.11 each on average. These counts move charge from anions to cations, so they compare only between sites with like neighbours, and to about 0.03 electron. In our tests such counts followed large changes of a gradient, but not always those of about 10%.", "At Ni and P, a coarser mesh of k-points may change the gradient by up to a quarter, or by 0.04 × 10²¹ V/m² where it is small."]}, "run_times": {"this_property": ["Our DFT code, r²SCAN single point with electric field gradients (12 atoms, 1,024 k-points): 12 s on 16 vCPUs (AMD EPYC).", "Our DFT code, r²SCAN single point with electric field gradients (12 atoms, 432 k-points): 21 s on 4 vCPUs (AMD EPYC).", "Our DFT code, r²SCAN single point (12 atoms, 432 k-points): 29 s on 4 vCPUs (AMD EPYC).", "Together these used 6.5 vCPU-minutes."]}}